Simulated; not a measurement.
{"formula": "Y2SnF8", "space_group": "C2/m", "property": "lattice thermal conductivity", "of": {"temperature_K": 300}, "method": {"name": "harmonic phonons by finite displacements in r²SCAN", "program": "Our DFT code for the forces and phonopy 4.13 for the interpolation, with our own scripts for the force constants and sums", "known_error": "In our tests of r²SCAN, 11 of 136 crystals with a measured structure had an imaginary mode, and in 7 crystals whose lowest mode was at 20i to 73i cm⁻¹, VASP's lay within 9 cm⁻¹ of it."}, "notes": ["The values leave out spin–orbit coupling.", "The remaining notes are on the crystal's structure and ground state.", "The gap of a halide in r²SCAN is typically 25 to 35% too narrow, by our tests."], "caution": "Some of these results are doubtful; see the notes after them.", "structure": {"cell": {"a": 6.895, "b": 10.223, "c": 4.235, "beta": 102.14}, "sites": [["Y", "4g", 0, 0.3207, 0], ["Sn", "2c", 0, 0, 0.5], ["F", "4h", 0, 0.246, 0.5], ["F", "4i", 0.3792, 0, 0.7074], ["F", "8j", 0.191, 0.1364, 0.0766]], "relaxed_in": "r²SCAN", "starting_structure": "a calculated one from the Alexandria database"}, "values": {"conductivity_W_per_m_K": null}, "ground_state": {"method": "r²SCAN", "program": "our DFT code", "energy_above_hull_meV_per_atom": 66, "magnetic_order": "none"}, "notes_on_the_results": {"notes": ["No conductivity was calculated, since the Boltzmann equation needs every phonon to be real.", "There are imaginary modes at 6 of the 6 wavevectors that were calculated. The lowest calculated mode is 94i cm⁻¹ at Γ. It has 65% of its kinetic energy on Sn and 28% on F, and moves the atoms mostly along c. Sn moves furthest. So the crystal would distort at 0 K, unless zero-point motion prevents it. Heat can make such a structure stable, which harmonic phonons can't show."]}, "run_times": {"this_property": ["Our DFT code, r²SCAN single point, 23 runs (11 atoms, 96 k-points): 10 to 23 s each on 4 vCPUs, summing to 5.7 min.", "Our DFT code, r²SCAN single point, 67 runs (22 atoms, 48 k-points): 5 to 24 s each on 16 vCPUs, summing to 14 min.", "Our DFT code, r²SCAN DFPT permittivity and Born charges with their ground state (11 atoms, 80 k-points, further k-points of its own for the field's response): 16 s on 16 vCPUs (Intel Xeon).", "phonopy, phonon spectrum and thermal properties from given force constants (11 atoms): 3 s on 4 vCPUs (AMD EPYC).", "phonopy, phonon density of states from given force constants (11 atoms): 2 s on 4 vCPUs (AMD EPYC).", "Together these used 4.1 vCPU-hours."]}}